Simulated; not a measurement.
{"formula": "YMg2", "space_group": "Fd-3m", "property": "electric field gradients and quadrupole couplings", "method": {"name": "r²SCAN", "program": "dft", "known_error": "In our tests on 74 crystals, 83 quadrupole couplings of various elements lay typically 10% from the measured ones, and within 25% four times in five, though small ones can be far off."}, "notes": ["The gradients are for atoms at rest. Vzz is the tensor's principal value of largest size. A coupling is the size of eQVzz/h, for the isotope's tabulated quadrupole moment Q (Stone, IAEA, INDC(NDS)-0833, 2021)."], "values": {"sites": {"Y": {"Vzz_1e21_V_per_m2": 0.0}, "Mg": {"Vzz_1e21_V_per_m2": 0.64, "asymmetry": 0.0, "Vzz_axis": "along ⟨111⟩", "isotope": "25Mg", "quadrupole_coupling_size_MHz": 3.1, "highest_NQR_line_MHz": 0.931}}}, "structure": {"origin_choice": 2, "cell": {"a": 8.55}, "sites": [["Y", "8a", 0.125, 0.125, 0.125], ["Mg", "16d", 0.5, 0.5, 0.5]], "relaxed_in": "r²SCAN", "starting_structure": "a calculated one from the Open Quantum Materials Database"}, "ground_state": {"method": "r²SCAN", "program": "dft", "energy_above_hull_meV_per_atom": 0, "magnetic_order": "none"}, "notes_on_the_results": {"notes": ["Among the atoms of Mg, Vzz lies along 4 different directions."]}, "run_times": {"this_property": ["r²SCAN single point with electric field gradients, 2 runs (6 atoms): 6 s (11×11×11 k-mesh) and 8 s (14×14×14 k-mesh) on 4 vCPUs (AMD EPYC)."]}}